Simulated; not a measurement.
{"formula": "Sc5Zn4In", "space_group": "P4/mmm", "property": "electric field gradients and quadrupole couplings", "method": {"name": "r²SCAN", "program": "dft", "known_error": "In our tests on 74 crystals, none a known magnet or with a U, 83 quadrupole couplings lay typically 10% from the measured ones, but small ones can be far off, and in four salts with nearly degenerate d orbitals Fe's Mössbauer splittings were mostly 1.6 to 3 times too large."}, "notes": ["The gradients are for atoms at rest. Vzz is the tensor's principal value of largest size. A coupling is the size of eQVzz/h, for the isotope's tabulated quadrupole moment Q (Stone, IAEA, INDC(NDS)-0833, 2021). A site's number counts its element's sites in the structure's order.", "Spin–orbit coupling is left out, which can move the gradients at and beside In. In our tests it moved some heavy elements' by next to nothing, and Bi's in Bi₂Se₃ by over half.", "The gradients are those of the magnetic state, whose order, uneven filling of the orbitals or slight distortion can give a site a gradient or an asymmetry that the structure's symmetry forbids. Where it makes a site's atoms differ, the largest is given. An NQR line leaves out the hyperfine field of that order, which would split it."], "caution": "The crystal's structure or ground state is in some doubt; see the notes after the results.", "structure": {"cell": {"a": 3.335, "c": 17.28}, "sites": [["Sc", "1a", 0, 0, 0], ["Sc", "2g", 0, 0, 0.1926], ["Sc", "2g", 0, 0, 0.3841], ["Zn", "2h", 0.5, 0.5, 0.0978], ["Zn", "2h", 0.5, 0.5, 0.2862], ["In", "1d", 0.5, 0.5, 0.5]], "relaxed_in": "r²SCAN", "starting_structure": "a guess, made by putting other elements into a known structure and scaling its cell"}, "values": {"sites": {"Sc1": {"Vzz_1e21_V_per_m2": -0.31, "asymmetry": 0.0, "isotope": "45Sc", "quadrupole_coupling_size_MHz": 1.63, "highest_NQR_line_MHz": 0.35}, "Sc2": {"Vzz_1e21_V_per_m2": 0.53, "asymmetry": 0.0, "isotope": "45Sc", "quadrupole_coupling_size_MHz": 2.81, "highest_NQR_line_MHz": 0.601}, "Sc3": {"Vzz_1e21_V_per_m2": 0.57, "asymmetry": 0.0, "isotope": "45Sc", "quadrupole_coupling_size_MHz": 3.02, "highest_NQR_line_MHz": 0.647}, "Zn1": {"Vzz_1e21_V_per_m2": -0.18, "asymmetry": 0.0, "isotope": "67Zn", "quadrupole_coupling_size_MHz": 0.541, "highest_NQR_line_MHz": 0.162}, "Zn2": {"Vzz_1e21_V_per_m2": 0.82, "asymmetry": 0.0, "isotope": "67Zn", "quadrupole_coupling_size_MHz": 2.42, "highest_NQR_line_MHz": 0.726}, "In": {"Vzz_1e21_V_per_m2": -7.79, "asymmetry": 0.0, "Vzz_axis": "along c", "isotope": "115In", "quadrupole_coupling_size_MHz": 145, "highest_NQR_line_MHz": 24.2}}}, "ground_state": {"method": "r²SCAN", "program": "dft", "energy_above_hull_meV_per_atom": 0, "magnetic_order": "antiferromagnetic", "kind_of_order_is_decided_in_this_method": false}, "notes_on_the_results": {"notes": ["By Löwdin's projections, In's p orbital along the axis of Vzz holds 1.07 electrons, and the two across it 0.82 each on average. These counts move charge from anions to cations, so they compare only between sites with like neighbours, and to about 0.03 electron. In our tests such counts followed large changes of a gradient, but not always those of about 10%.", "At Sc1, Sc2, Sc3, Zn1 and Zn2, a coarser mesh of k-points may change the gradient by up to a quarter, or by 0.04 × 10²¹ V/m² where it is small.", "The remaining notes are on the crystal's structure and ground state.", "The magnetic order is undecided, since the lowest states are too close to rank with confidence. DFT often gives a metal weak moments that the real one lacks, so this one's may not be real."]}, "run_times": {"this_property": ["r²SCAN single point with electric field gradients, 2 runs (20 atoms, spin-polarised): 46 s (242 k-points) and 77 s (484 k-points) on 16 vCPUs (AMD EPYC).", "r²SCAN single point (20 atoms, 242 k-points, spin-polarised): 62 s on 16 vCPUs (AMD EPYC).", "Together these used 49 vCPU-minutes."]}}